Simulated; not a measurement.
{"formula": "Hf2Co2PdAl5", "space_group": "P4/mbm", "property": "electric field gradients and quadrupole couplings", "method": {"name": "r²SCAN", "program": "our DFT code", "known_error": "In our tests on 74 crystals, 83 quadrupole couplings of various elements lay typically 10% from the measured ones, and within 25% four times in five, though small ones can be far off."}, "notes": ["The gradients are for atoms at rest. Vzz is the tensor's principal value of largest size. A coupling is the size of eQVzz/h, for the isotope's tabulated quadrupole moment Q (Stone, IAEA, INDC(NDS)-0833, 2021). A site's number counts its element's sites in the structure's order.", "Spin–orbit coupling is left out, which can move the gradients at and beside Hf. In our tests it moved some heavy elements' by next to nothing, and Bi's in Bi₂Se₃ by over half.", "The gradient at Pd is what is left of large parts that cancel. In our repeats of gradients over 0.3 × 10²¹ V/m² that passed our other checks, our DFT code's and VASP's sizes differed by over a quarter at 3 of 36 sites of Pd and 12 of 55 of Pt.", "The remaining notes are on the crystal's structure and ground state.", "r²SCAN puts the magnetic metals Cr, Fe and Co too low in energy beside many of their compounds, so one that has been made can seem unstable, most of all where that element is among its competing phases."], "caution": "Some of these results are doubtful; see the notes after them.", "values": {"sites": {"Hf": {"Vzz_1e21_V_per_m2": -31.7, "asymmetry": 0.11, "isotope": "177Hf", "quadrupole_coupling_size_MHz": 2582, "highest_NQR_line_MHz": 553}, "Co": {"Vzz_1e21_V_per_m2": 3.08, "asymmetry": 0.24, "isotope": "59Co", "quadrupole_coupling_size_MHz": 31.3, "highest_NQR_line_MHz": 6.66}, "Pd": {"Vzz_1e21_V_per_m2": 1.76, "asymmetry": 0.0, "isotope": "105Pd", "quadrupole_coupling_size_MHz": 28.0, "highest_NQR_line_MHz": 8.41}, "Al1": {"Vzz_1e21_V_per_m2": -3.82, "asymmetry": 0.63, "Vzz_axis": "along c", "isotope": "27Al", "quadrupole_coupling_size_MHz": 13.5, "highest_NQR_line_MHz": 3.81}, "Al2": {"Vzz_1e21_V_per_m2": -1.57, "asymmetry": 0.6, "Vzz_axis": "along c", "isotope": "27Al", "quadrupole_coupling_size_MHz": 5.58, "highest_NQR_line_MHz": 1.58}}}, "structure": {"cell": {"a": 8.788, "c": 3.914}, "sites": [["Hf", "4g", 0.1765, 0.6765, 0], ["Co", "4g", 0.385, 0.885, 0], ["Pd", "2a", 0, 0, 0], ["Al", "2c", 0, 0.5, 0.5], ["Al", "8j", 0.0673, 0.2091, 0.5]], "relaxed_in": "r²SCAN", "starting_structure": "a calculated one from the Alexandria database"}, "ground_state": {"method": "r²SCAN", "program": "our DFT code", "energy_above_hull_meV_per_atom": 82, "magnetic_order": "none"}, "notes_on_the_results": {"notes": ["By Löwdin's projections, Al1's p orbital along the axis of Vzz holds 0.96 electrons, and the two across it 0.73 each on average; Al2's p orbital along the axis of Vzz holds 0.90 electrons, and the two across it 0.75 each on average. These counts move charge from anions to cations, so they compare only between sites with like neighbours, and to about 0.03 electron. In our tests such counts followed large changes of a gradient, but not always those of about 10%.", "At Hf, Co and Pd, a coarser mesh of k-points may change the gradient by up to a quarter, or by 0.04 × 10²¹ V/m² where it is small."]}, "run_times": {"this_property": ["Our DFT code, r²SCAN single point with electric field gradients, 2 runs (20 atoms): 26 s (288 k-points) and 43 s (600 k-points) on 16 vCPUs (Intel Xeon).", "Our DFT code, r²SCAN single point (20 atoms, 288 k-points): 31 s on 16 vCPUs (Intel Xeon).", "Together these used 27 vCPU-minutes."]}}